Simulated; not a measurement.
{"formula": "K4CePa3O12", "space_group": "Im-3m", "property": "orbital make-up of the electronic states", "method": {"name": "r²SCAN, with Löwdin's projections of the states", "program": "our DFT code", "known_error": "In our tests on 61 crystals, our DFT code and VASP agreed within 0.05 eV on a centre and 1 point on a share nine times in ten, but another choice of orbitals often changes a share by 10 to 60% of itself, and typically moves a centre by 0.1 eV, or by 0.3 for an early metal's d and 0.7 for a metal's p."}, "notes": ["Our DFT code projects the states on free atoms' orbitals, made orthogonal by Löwdin's method, and our own script averages over energy, so counts and shares are approximate.", "A shell's centre is the mean energy of the middle 80% of its filled states, over all its element's atoms, and its marks are the means around their 10% and 90% points. Its count includes its share of the bonds, so a formally empty shell has one too.", "What a shell has below the lowest energy that is counted, as in the 2s bands of N, O and F, is left out, so its count can be short.", "Energies are from the Fermi level, and states are counted down to −12 eV, or −17 for K 3p. A shell may have gaps between its marks, so its centre is a mean and needn't be a level. Weight in a distant band can pull a mark far out, and the centre too.", "In reality the 5f states of Pa are much changed by spin–orbit coupling and by correlation, which are left out, so their figures are only a rough guide.", "Densities of states are of both spins, and are converged to about 5%, except beside narrow peaks and in dips. Those at the Fermi level are averaged over about 0.1 eV, so beside a steep edge they take in its tail.", "The empty d shell of K isn't projected on, though those of Ca, Sr and Ba are. So the other atoms' figures take in part of that weight, and can read up to about a fifth higher than they would beside one of those three.", "The rest of the states lies in shells that aren't named, such as most elements' outer s, or in no orbital, as between the atoms. Most metals' empty p shells aren't projected on, so their neighbours' counts and shares take in part of that weight.", "The d shells of Ce and Pa are wide enough to take in part of the neighbours' states, so their weight in the filled states and at the Fermi level can be too high.", "These states are calculated without spin–orbit coupling, which would split Ce 4f.", "The remaining notes are on the crystal's structure and ground state.", "Few compounds of Pa have been made, so a missing competing phase is likelier than usual.", "r²SCAN leaves the 4f electron of trivalent Ce at the Fermi level, which can make an insulator a metal. A partly filled 4f shell has several states in r²SCAN, and a calculation can end in one that is up to 0.1 eV per atom above the lowest."], "caution": "The crystal's structure or ground state is in some doubt; see the notes after the results.", "values": {"filled_shells": {"K 3p": {"electrons_per_atom": 6.0, "centre_eV": -11.91, "lower_mark_eV": -12.0, "upper_mark_eV": -11.9}, "Ce 5d": {"electrons_per_atom": 1.4, "centre_eV": -2.37, "lower_mark_eV": -3.4, "upper_mark_eV": -1.1}, "Ce 4f": {"electrons_per_atom": 0.9, "centre_eV": -1.03, "lower_mark_eV": -2.2, "upper_mark_eV": -0.1}, "Pa 6d": {"electrons_per_atom": 1.7, "centre_eV": -2.64, "lower_mark_eV": -3.6, "upper_mark_eV": -1.7}, "Pa 5f": {"electrons_per_atom": 1.5, "centre_eV": -1.45, "lower_mark_eV": -2.5, "upper_mark_eV": -0.3}, "O 2p": {"electrons_per_atom": 4.7, "centre_eV": -1.61, "lower_mark_eV": -3.0, "upper_mark_eV": -0.4}}, "states_at_the_fermi_level_per_eV_per_atom": 0.41, "mean_states_per_eV_per_atom_in_ranges_from_the_fermi_level": {"−1.5 to 0 eV": 1.0, "−0.3 to 0 eV": 0.83, "0 to 0.3 eV": 0.17, "0 to 1.5 eV": 0.034}, "shares_at_the_fermi_level_percent": {"O 2p": 73, "Pa 5f": 9, "Ce 4f": 5, "Pa 6d": 1, "Ce 5d": 1, "the rest": 11}, "states_at_the_fermi_level_per_eV_per_atom_of_its_element": {"Ce 5d": 0.045, "Ce 4f": 0.44, "Pa 6d": 0.028, "Pa 5f": 0.26, "O 2p": 0.49}}, "structure": {"cell": {"a": 8.719}, "sites": [["K", "8c", 0.25, 0.25, 0.25], ["Ce", "2a", 0, 0, 0], ["Pa", "6b", 0, 0.5, 0.5], ["O", "12d", 0.25, 0, 0.5], ["O", "12e", 0.2565, 0, 0]], "relaxed_in": "r²SCAN", "starting_structure": "a calculated one from the Alexandria database"}, "ground_state": {"method": "r²SCAN", "program": "our DFT code", "energy_above_hull_meV_per_atom": 49, "magnetic_order": "none"}, "notes_on_the_results": {"notes": ["Within 1.5 eV of the Fermi level the density of states, per eV and atom and averaged over about 0.1 eV, is highest (1.36) at −0.60 eV. Within 1.5 eV of the Fermi level it is lowest (0.000) at +1.35 eV.", "The remaining notes are on the crystal's structure and ground state.", "The ground state's Fermi level lies about 0.2 eV below a gap of about 2.2 eV, with 1 hole between them for every 20 atoms. A functional without exact exchange, or a high symmetry, can spread out a carrier that the real crystal traps.", "Spin–orbit coupling takes the ground state's density of states at the Fermi level from 0.41 to 0.21 per eV per atom."]}, "run_times": {"this_property": ["Our DFT code, r²SCAN single point with density of states (20 atoms, 6×6×6 k-mesh, 11×11×11 k-mesh for the density of states): 29 s on 16 vCPUs (Intel Xeon)."]}}